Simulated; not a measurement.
{"formula": "Rb2TiVS4", "space_group": "Fddd", "property": "effective masses", "method": {"name": "r²SCAN+rVV10 without spin–orbit coupling or phonons, as the bare bands' conductivity masses, averaged over each edge's carriers at 300 K", "program": "The DFT code and BoltzTraP2 26.3.1", "known_error": "We have no test on magnets, whose masses depend strongly on the functional."}, "notes": ["A carrier's mass is the harmonic mean over directions.", "The distance to the next band is the least at one k-point, among the states within 0.1 eV of the edge.", "A density-of-states mass is that of one band with both spins which would hold as many carriers.", "The moments are held in their order, which a real crystal may have lost at 300 K. Another order, even of nearly the same energy, can halve or double a heavy mass.", "Coordinates of k are in the reciprocal axes of the conventional cell.", "The remaining notes are on the crystal's structure and ground state.", "Without a U, the gap in r²SCAN+rVV10 of a compound with moments on an open d shell can be several times too narrow.", "r²SCAN+rVV10 can choose the wrong magnetic order, or give one to a crystal that really has none."], "caution": "Some of these results are doubtful; see the notes after them.", "structure": {"origin_choice": 2, "cell": {"a": 5.863, "b": 13.231, "c": 23.28}, "sites": [["Rb", "16g", 0.125, 0.125, 0.4484], ["Ti", "8a", 0.125, 0.125, 0.125], ["V", "8b", 0.125, 0.125, 0.625], ["S", "32h", 0.125, 0.2779, 0.9275]], "relaxed_in": "r²SCAN+rVV10", "starting_structure": "a calculated one from the Alexandria database"}, "values": {"electron_mass_mₑ": 2.2, "electron_masses_by_direction_mₑ": {"along a": 1.2, "along b": 2.5, "along c": 11}, "electron_density_of_states_mass_mₑ": 2.3, "effective_density_of_conduction_states_at_300_K_per_cm3": 8.7e+19, "conduction_bottom_at": "Γ", "distance_to_the_next_conduction_band_of_its_spin_eV": 0.0, "distance_to_the_conduction_bottom_of_the_other_spin_eV": 0.05, "hole_mass_mₑ": 2.3, "hole_masses_by_direction_mₑ": {"along a": 0.85, "along c": 15, "along b": 22}, "hole_density_of_states_mass_mₑ": 3.2, "effective_density_of_valence_states_at_300_K_per_cm3": 1.4e+20, "valence_top_at": "near k = (0.49, 0.03, 0.03)", "distance_to_the_next_valence_band_of_its_spin_eV": 0.0, "distance_to_the_valence_top_of_the_other_spin_eV": 2.08}, "ground_state": {"method": "r²SCAN+rVV10", "program": "dft", "energy_above_hull_meV_per_atom": 90, "magnetic_order": "ferromagnetic", "kind_of_order_is_decided_in_this_method": false}, "notes_on_the_results": {"notes": ["The gap of these bands, 0.48 eV, is well under HSE06's, 1.70, but HSE06 can overstate the gaps of such compounds, so either may be the nearer.", "The real crystal may be a metal, without these band edges.", "The remaining notes are on the crystal's structure and ground state.", "The magnetic order is undecided, since the lowest states are too close to rank with confidence.", "The gap depends on the order: in r²SCAN+rVV10 and on the same k-points, another state, with opposed spins and no net moment, has a gap that is 0.07 eV wider."]}, "run_times": {"this_property": ["r²SCAN+rVV10 single point with band energies, 6 runs (16 atoms, 120 k-points, spin-polarised): from 19 s (bands at 1 k-point) to 75 s (bands at 320 k-points) on 16 vCPUs (Intel Xeon), summing to 4.5 min.", "BoltzTraP2, band interpolation and Boltzmann transport (16 atoms, 10 bands, 491 irreducible k-points): 7 s on 4 vCPUs (AMD EPYC).", "Together these used 73 vCPU-minutes."]}}